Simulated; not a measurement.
{"formula": "Cu3PSe4", "space_group": "Pmn2_1", "property": "shifts of the vibrations at Γ with pressure", "method": {"name": "harmonic modes at Γ, from force constants by perturbation theory in r²SCAN, in cells with 1% less and more volume, with the shape and atoms relaxed", "program": "The DFT code, with our own scripts for the modes and their slopes", "known_error": "In our tests on 14 insulators without moments, half of 62 measured slopes, all under 10 cm⁻¹ per GPa, were met within 0.4, and nine in ten within 1.1."}, "notes": ["A Grüneisen parameter is −d ln ν/d ln V, and a slope is that times the frequency over the bulk modulus, both at zero pressure and 0 K.", "Under 50 cm⁻¹ neither a Grüneisen parameter nor a slope counts as a value, since a small error in the forces can change them much.", "In our tests, two codes' Grüneisen parameters differed by up to 0.15 for lines above 170 cm⁻¹, and mostly by up to 0.4 for those from 90 to 150, and none under 90 was compared. For a line near 90 cm⁻¹ that pressure softens fast, they were −5.9 and −4.4.", "Polar modes are taken at their transverse frequencies.", "The remaining notes are on the crystal's structure and ground state.", "r²SCAN puts Cu's and Ag's filled d levels too high, so such a compound's gap is typically 0.6 to 1.1 eV too narrow, and can close."], "values": {"highest_mode_slope_cm-1_per_GPa": 6.7, "highest_mode_gruneisen_parameter": 1.26, "least_gruneisen_parameter_of_modes_from_50_cm-1": -0.8, "modes": [{"frequency_cm-1": 49, "symmetry": "A2", "allowed_in": "Raman", "gruneisen_parameter": null, "slope_cm-1_per_GPa": null, "kinetic_energy_and_motion": "Cu 54%, Se 45%"}, {"frequency_cm-1": 56, "symmetry": "A2", "allowed_in": "Raman", "gruneisen_parameter": -0.8, "slope_cm-1_per_GPa": -0.7, "kinetic_energy_and_motion": "Cu 47%, Se 47%"}, {"frequency_cm-1": 57, "symmetry": "A1", "allowed_in": "Raman and infrared", "gruneisen_parameter": -0.6, "slope_cm-1_per_GPa": -0.5, "kinetic_energy_and_motion": "Cu 51%, Se 47%"}, {"frequency_cm-1": 59, "symmetry": "B1", "allowed_in": "Raman and infrared", "gruneisen_parameter": -0.7, "slope_cm-1_per_GPa": -0.6, "kinetic_energy_and_motion": "Cu 63%, Se 36%"}, {"frequency_cm-1": 66, "symmetry": "B2", "allowed_in": "Raman and infrared", "gruneisen_parameter": 0.3, "slope_cm-1_per_GPa": 0.3, "kinetic_energy_and_motion": "Cu 64%, Se 36%"}, {"frequency_cm-1": 67, "symmetry": "A1", "allowed_in": "Raman and infrared", "gruneisen_parameter": -0.2, "slope_cm-1_per_GPa": -0.2, "kinetic_energy_and_motion": "Cu 60%, Se 39%"}, {"frequency_cm-1": 68, "symmetry": "B1", "allowed_in": "Raman and infrared", "gruneisen_parameter": 0.5, "slope_cm-1_per_GPa": 0.5, "kinetic_energy_and_motion": "Cu 62%, Se 37%"}, {"frequency_cm-1": 70, "symmetry": "A2", "allowed_in": "Raman", "gruneisen_parameter": 0.5, "slope_cm-1_per_GPa": 0.5, "kinetic_energy_and_motion": "Cu 61%, Se 39%"}, {"frequency_cm-1": 84, "symmetry": "A2", "allowed_in": "Raman", "gruneisen_parameter": 0.6, "slope_cm-1_per_GPa": 0.6, "kinetic_energy_and_motion": "Cu 54%, Se 40%"}, {"frequency_cm-1": 89, "symmetry": "B2", "allowed_in": "Raman and infrared", "gruneisen_parameter": 0.4, "slope_cm-1_per_GPa": 0.5, "kinetic_energy_and_motion": "Se 51%, Cu 41%"}, {"frequency_cm-1": 93, "symmetry": "B2", "allowed_in": "Raman and infrared", "gruneisen_parameter": 0.7, "slope_cm-1_per_GPa": 0.9, "kinetic_energy_and_motion": "Cu 57%, Se 39%"}, {"frequency_cm-1": 99, "symmetry": "A1", "allowed_in": "Raman and infrared", "gruneisen_parameter": 0.7, "slope_cm-1_per_GPa": 0.9, "kinetic_energy_and_motion": "Cu 45%, Se 44%"}, {"frequency_cm-1": 100, "symmetry": "B1", "allowed_in": "Raman and infrared", "gruneisen_parameter": 0.5, "slope_cm-1_per_GPa": 0.7, "kinetic_energy_and_motion": "Cu 52%, Se 41%"}, {"frequency_cm-1": 108, "symmetry": "A1", "allowed_in": "Raman and infrared", "gruneisen_parameter": 0.9, "slope_cm-1_per_GPa": 1.4, "kinetic_energy_and_motion": "Cu 65%, Se 28%"}, {"frequency_cm-1": 126, "symmetry": "A2", "allowed_in": "Raman", "gruneisen_parameter": 2.5, "slope_cm-1_per_GPa": 4.3, "kinetic_energy_and_motion": "Cu 50%, Se 46%"}, {"frequency_cm-1": 135, "symmetry": "B2", "allowed_in": "Raman and infrared", "gruneisen_parameter": 2.0, "slope_cm-1_per_GPa": 3.8, "kinetic_energy_and_motion": "Cu 95%"}, {"frequency_cm-1": 138, "symmetry": "B2", "allowed_in": "Raman and infrared", "gruneisen_parameter": 1.7, "slope_cm-1_per_GPa": 3.3, "kinetic_energy_and_motion": "Se 53%, Cu 42%"}, {"frequency_cm-1": 138, "symmetry": "B1", "allowed_in": "Raman and infrared", "gruneisen_parameter": 3.1, "slope_cm-1_per_GPa": 5.9, "kinetic_energy_and_motion": "Cu 75%, Se 23%; stretches Cu–Se"}, {"frequency_cm-1": 151, "symmetry": "A1", "allowed_in": "Raman and infrared", "gruneisen_parameter": 2.7, "slope_cm-1_per_GPa": 5.7, "kinetic_energy_and_motion": "Cu 68%, Se 30%; stretches Cu–Se"}, {"frequency_cm-1": 157, "symmetry": "B2", "allowed_in": "Raman and infrared", "gruneisen_parameter": 1.9, "slope_cm-1_per_GPa": 4.1, "kinetic_energy_and_motion": "Se 63%, Cu 32%"}, {"frequency_cm-1": 165, "symmetry": "A1", "allowed_in": "Raman and infrared", "gruneisen_parameter": 2.2, "slope_cm-1_per_GPa": 5.0, "kinetic_energy_and_motion": "Cu 57%, Se 40%; stretches Cu–Se"}, {"frequency_cm-1": 169, "symmetry": "A2", "allowed_in": "Raman", "gruneisen_parameter": 2.4, "slope_cm-1_per_GPa": 5.7, "kinetic_energy_and_motion": "Se 78%, Cu 22%; stretches Cu–Se"}, {"frequency_cm-1": 172, "symmetry": "A1", "allowed_in": "Raman and infrared", "gruneisen_parameter": 1.81, "slope_cm-1_per_GPa": 4.3, "kinetic_energy_and_motion": "Se 87%; stretches Cu–Se"}, {"frequency_cm-1": 175, "symmetry": "B1", "allowed_in": "Raman and infrared", "gruneisen_parameter": 1.88, "slope_cm-1_per_GPa": 4.6, "kinetic_energy_and_motion": "Se 95%; stretches Cu–Se"}, {"frequency_cm-1": 180, "symmetry": "B2", "allowed_in": "Raman and infrared", "gruneisen_parameter": 2.1, "slope_cm-1_per_GPa": 5.3, "kinetic_energy_and_motion": "Se 73%, Cu 27%; stretches Cu–Se"}, {"frequency_cm-1": 182, "symmetry": "A1", "allowed_in": "Raman and infrared", "gruneisen_parameter": 2.49, "slope_cm-1_per_GPa": 6.3, "kinetic_energy_and_motion": "Se 65%, Cu 35%; stretches Cu–Se"}, {"frequency_cm-1": 185, "symmetry": "A2", "allowed_in": "Raman", "gruneisen_parameter": 2.56, "slope_cm-1_per_GPa": 6.6, "kinetic_energy_and_motion": "Se 55%, Cu 45%; stretches Cu–Se"}, {"frequency_cm-1": 185, "symmetry": "B1", "allowed_in": "Raman and infrared", "gruneisen_parameter": 2.47, "slope_cm-1_per_GPa": 6.4, "kinetic_energy_and_motion": "Se 69%, Cu 31%; stretches Cu–Se"}, {"frequency_cm-1": 186, "symmetry": "B2", "allowed_in": "Raman and infrared", "gruneisen_parameter": 2.53, "slope_cm-1_per_GPa": 6.6, "kinetic_energy_and_motion": "Se 65%, Cu 35%; stretches Cu–Se"}, {"frequency_cm-1": 193, "symmetry": "B1", "allowed_in": "Raman and infrared", "gruneisen_parameter": 2.27, "slope_cm-1_per_GPa": 6.1, "kinetic_energy_and_motion": "Se 60%, Cu 40%; stretches Cu–Se"}, {"frequency_cm-1": 197, "symmetry": "B2", "allowed_in": "Raman and infrared", "gruneisen_parameter": 1.86, "slope_cm-1_per_GPa": 5.1, "kinetic_energy_and_motion": "Se 82%, Cu 18%; stretches Cu–Se"}, {"frequency_cm-1": 198, "symmetry": "A1", "allowed_in": "Raman and infrared", "gruneisen_parameter": 1.52, "slope_cm-1_per_GPa": 4.2, "kinetic_energy_and_motion": "Se 97%"}, {"frequency_cm-1": 199, "symmetry": "A1", "allowed_in": "Raman and infrared", "gruneisen_parameter": 2.19, "slope_cm-1_per_GPa": 6.1, "kinetic_energy_and_motion": "Se 67%, Cu 32%; stretches Cu–Se"}, {"frequency_cm-1": 201, "symmetry": "B2", "allowed_in": "Raman and infrared", "gruneisen_parameter": 2.17, "slope_cm-1_per_GPa": 6.1, "kinetic_energy_and_motion": "Se 64%, Cu 36%; stretches Cu–Se"}, {"frequency_cm-1": 203, "symmetry": "A2", "allowed_in": "Raman", "gruneisen_parameter": 2.2, "slope_cm-1_per_GPa": 6.2, "kinetic_energy_and_motion": "Se 69%, Cu 31%; stretches Cu–Se"}, {"frequency_cm-1": 209, "symmetry": "A1", "allowed_in": "Raman and infrared", "gruneisen_parameter": 2.26, "slope_cm-1_per_GPa": 6.6, "kinetic_energy_and_motion": "Se 65%, Cu 35%; stretches Cu–Se"}, {"frequency_cm-1": 210, "symmetry": "B2", "allowed_in": "Raman and infrared", "gruneisen_parameter": 1.97, "slope_cm-1_per_GPa": 5.8, "kinetic_energy_and_motion": "Se 83%, Cu 17%; stretches Cu–Se"}, {"frequency_cm-1": 214, "symmetry": "A2", "allowed_in": "Raman", "gruneisen_parameter": 2.19, "slope_cm-1_per_GPa": 6.6, "kinetic_energy_and_motion": "Se 66%, Cu 34%; stretches Cu–Se"}, {"frequency_cm-1": 222, "symmetry": "B1", "allowed_in": "Raman and infrared", "gruneisen_parameter": 2.12, "slope_cm-1_per_GPa": 6.6, "kinetic_energy_and_motion": "Se 65%, Cu 35%; stretches Cu–Se"}, {"frequency_cm-1": 341, "symmetry": "B1", "allowed_in": "Raman and infrared", "gruneisen_parameter": 1.31, "slope_cm-1_per_GPa": 6.2, "kinetic_energy_and_motion": "P 84%; stretches P–Se"}, {"frequency_cm-1": 347, "symmetry": "A2", "allowed_in": "Raman", "gruneisen_parameter": 1.28, "slope_cm-1_per_GPa": 6.2, "kinetic_energy_and_motion": "P 83%, Se 16%; stretches P–Se"}, {"frequency_cm-1": 349, "symmetry": "A1", "allowed_in": "Raman and infrared", "gruneisen_parameter": 1.35, "slope_cm-1_per_GPa": 6.6, "kinetic_energy_and_motion": "P 84%, Se 15%; stretches P–Se"}, {"frequency_cm-1": 355, "symmetry": "A1", "allowed_in": "Raman and infrared", "gruneisen_parameter": 1.28, "slope_cm-1_per_GPa": 6.3, "kinetic_energy_and_motion": "P 83%, Se 16%; stretches P–Se"}, {"frequency_cm-1": 364, "symmetry": "B2", "allowed_in": "Raman and infrared", "gruneisen_parameter": 1.22, "slope_cm-1_per_GPa": 6.2, "kinetic_energy_and_motion": "P 84%; stretches P–Se"}, {"frequency_cm-1": 377, "symmetry": "B2", "allowed_in": "Raman and infrared", "gruneisen_parameter": 1.26, "slope_cm-1_per_GPa": 6.7, "kinetic_energy_and_motion": "P 86%; stretches P–Se"}], "bulk_modulus_GPa": 72, "percent_change_of_axes_for_1_percent_of_volume": {"a": 0.38, "b": 0.34, "c": 0.29}}, "structure": {"cell": {"a": 7.675, "b": 6.668, "c": 6.377}, "sites": [["Cu", "2a", 0, 0.1539, 0], ["Cu", "4b", 0.2465, 0.3242, 0.4897], ["P", "2a", 0, 0.8275, 0.4989], ["Se", "2a", 0, 0.1453, 0.623], ["Se", "2a", 0, 0.8214, 0.1423], ["Se", "4b", 0.2427, 0.6639, 0.6168]], "relaxed_in": "r²SCAN", "starting_structure": "a measured one from the Crystallography Open Database"}, "ground_state": {"method": "r²SCAN", "program": "dft", "energy_above_hull_meV_per_atom": 0, "magnetic_order": "none"}, "notes_on_the_results": {"notes": ["A separate calculation of its harmonic spectrum, by frozen waves, found no imaginary mode at its own wavevectors."]}, "run_times": {"this_property": ["r²SCAN relaxation in a fixed cell, 6 runs (16 atoms, 120 k-points): from 19 s (1 step) to 41 s (5 steps) on 16 vCPUs (AMD EPYC), summing to 2.8 min.", "r²SCAN DFPT Γ-point phonons with their ground state, 4 runs (16 atoms): from 82 s (120 k-points) to 7.9 min (490 k-points) on 16 vCPUs (AMD EPYC), summing to 23 min.", "Together these used 7.0 vCPU-hours."]}}